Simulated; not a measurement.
{"formula": "C17H16O5", "space_group": "P-1", "property": "spin–orbit splittings at the band edges", "method": {"name": "r²SCAN with spin–orbit coupling", "program": "dft", "known_error": "In our tests on 11 semiconductors with no atom heavier than tellurium, r²SCAN's split-off energies were typically 5% under the measured ones (in Carrier and Wei, arXiv:cond-mat/0403409), while its gaps are usually too narrow, and its spin splittings have had only one test against measurement (Sakano et al., arXiv:1205.3005)."}, "notes": ["The bands, and so the gap, were made self-consistent with spin–orbit coupling, with no atom moved.", "The crystal has an inversion, which with time reversal keeps every level twofold, so no band's spins are split.", "Coordinates of k are in the reciprocal axes of the conventional cell."], "caution": "The crystal's structure or ground state is in some doubt; see the notes after the results.", "structure": {"cell": {"a": 7.408, "b": 7.778, "c": 13.381, "alpha": 81.07, "beta": 88.71, "gamma": 63.7}, "sites": [["C", "2i", 0.1732, 0.2325, 0.4953], ["C", "2i", 0.1654, 0.3113, 0.7635], ["C", "2i", 0.2199, 0.1807, 0.9543], ["C", "2i", 0.244, 0.0394, 0.1322], ["C", "2i", 0.206, 0.2112, 0.6728], ["C", "2i", 0.2337, 0.0255, 0.0333], ["C", "2i", 0.2306, 0.1606, 0.8531], ["C", "2i", 0.2652, 0.8924, 0.218], ["C", "2i", 0.2648, 0.7147, 0.2099], ["C", "2i", 0.2927, 0.9279, 0.3149], ["C", "2i", 0.2434, 0.7422, 0.6727], ["C", "2i", 0.2696, 0.4707, 0.9408], ["C", "2i", 0.2747, 0.0167, 0.7033], ["C", "2i", 0.2907, 0.5789, 0.2954], ["C", "2i", 0.318, 0.7921, 0.4006], ["C", "2i", 0.3015, -0.0261, 0.8158], ["C", "2i", 0.3161, 0.6173, 0.391], ["H", "2i", 0.0854, 0.1502, 0.5059], ["H", "2i", 0.0806, 0.8232, 0.6762], ["H", "2i", 0.1077, 0.3507, 0.4319], ["H", "2i", 0.2418, 0.1716, 0.1504], ["H", "2i", 0.1469, 0.6018, 0.9013], ["H", "2i", 0.2425, 0.6832, 0.1363], ["H", "2i", 0.2944, 0.0647, 0.3213], ["H", "2i", 0.2404, 0.897, 0.0085], ["H", "2i", 0.2908, 0.4425, 0.2873], ["H", "2i", 0.3826, 0.4009, 0.8878], ["H", "2i", 0.3394, 0.8225, 0.4747], ["H", "2i", 0.33, 0.1365, 0.4834], ["H", "2i", 0.3093, 0.6523, 0.7451], ["H", "2i", 0.2787, 0.6526, 0.6135], ["H", "2i", 0.3348, 0.5108, 0.4578], ["H", "2i", 0.3392, 0.5025, 1.0016], ["O", "2i", 0.0768, 0.4883, 0.7567], ["O", "2i", 0.1928, 0.3408, 0.9894], ["O", "2i", 0.1639, 0.3227, 0.5827], ["O", "2i", 0.3288, 0.8776, 0.6447], ["O", "2i", 0.3793, 0.8085, 0.864]], "relaxed_in": "r²SCAN+rVV10", "starting_structure": "a measured one from the Crystallography Open Database"}, "values": {"r²SCAN_gap_without_the_coupling_eV": 1.95, "r²SCAN_gap_with_the_coupling_eV": 1.95, "valence_top_at": "zone-boundary point k = (0, 0, 0.5)", "conduction_bottom_at": "zone-boundary point k = (0.5, 0, −0.5)", "valence_spin_splitting_meV": 0, "valence_spin_splitting_coefficient_α_eV_Å": 0, "conduction_spin_splitting_meV": 0, "conduction_spin_splitting_coefficient_α_eV_Å": 0}, "ground_state": {"method": "r²SCAN+rVV10", "program": "dft", "energy_above_hull_meV_per_atom": 275, "magnetic_order": "none"}, "notes_on_the_results": {"notes": ["Without the coupling, neither edge is a threefold level that lies clear of the other bands, so no split-off energy is given.", "The remaining notes are on the crystal's structure and ground state.", "The crystal's relaxation moved far from the starting structure.", "Its volume ends 9% smaller than in the measured structure from which it began. The calculation leaves out thermal and zero-point expansion.", "In our tests on crystals of molecules, so narrow a gap in r²SCAN+rVV10 was typically 25 to 40% narrower than HSE06's, which may itself be too narrow."]}, "run_times": {"this_property": ["r²SCAN single point, 2 runs (76 atoms): 12 s (18 k-points) and 25 s (75 k-points) on 16 vCPUs (Intel Xeon).", "r²SCAN single point with band energies, 2 runs (76 atoms, 18 k-points): 45 s (bands at 96 k-points) and 55 s (bands at 67 k-points) on 16 vCPUs (Intel Xeon).", "r²SCAN+SOC single point with band energies (76 atoms, 18 k-points, with a search for the band edges over many further k-points): 32 s on 16 vCPUs (Intel Xeon).", "Together these used 45 vCPU-minutes."]}}